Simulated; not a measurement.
{"formula": "Ti5NbIn6", "space_group": "Immm", "property": "electric field gradients and quadrupole couplings", "method": {"name": "r²SCAN", "program": "dft", "known_error": "In our tests on 74 crystals, none a known magnet or with a U, 83 quadrupole couplings lay typically 10% from the measured ones, but small ones can be far off, and in four salts with nearly degenerate d orbitals Fe's Mössbauer splittings were mostly 1.6 to 3 times too large."}, "notes": ["The gradients are for atoms at rest. Vzz is the tensor's principal value of largest size. A coupling is the size of eQVzz/h, for the isotope's tabulated quadrupole moment Q (Stone, IAEA, INDC(NDS)-0833, 2021). A site's number counts its element's sites in the structure's order.", "Spin–orbit coupling is left out, which can move the gradients at and beside In. In our tests it moved some heavy elements' by next to nothing, and Bi's in Bi₂Se₃ by over half.", "The gradients are those of the magnetic state, whose order, uneven filling of the orbitals or slight distortion can give a site a gradient or an asymmetry that the structure's symmetry forbids. Where it makes a site's atoms differ, the largest is given. An NQR line leaves out the hyperfine field of that order, which would split it.", "The remaining notes are on the crystal's structure and ground state.", "r²SCAN can give a metal moments that are too large, or that the real one lacks, and can choose the wrong order."], "caution": "Some of these results are doubtful; see the notes after them.", "structure": {"cell": {"a": 4.2, "b": 8.698, "c": 12.598}, "sites": [["Ti", "2a", 0, 0, 0], ["Ti", "4i", 0, 0, 0.3354], ["Ti", "4j", 0.5, 0, 0.1676], ["Nb", "2d", 0.5, 0, 0.5], ["In", "4h", 0, 0.2522, 0.5], ["In", "8l", 0, 0.2486, 0.167]], "relaxed_in": "r²SCAN", "starting_structure": "a calculated one from the Alexandria database"}, "values": {"sites": {"Ti1": {"Vzz_1e21_V_per_m2": 2.37, "asymmetry": 0.07, "isotope": "49Ti", "quadrupole_coupling_size_MHz": 14.2, "highest_NQR_line_MHz": 3.04}, "Ti2": {"Vzz_1e21_V_per_m2": 3.0, "asymmetry": 0.02, "isotope": "49Ti", "quadrupole_coupling_size_MHz": 17.9, "highest_NQR_line_MHz": 3.84}, "Ti3": {"Vzz_1e21_V_per_m2": 2.12, "asymmetry": 0.05, "isotope": "49Ti", "quadrupole_coupling_size_MHz": 12.7, "highest_NQR_line_MHz": 2.71}, "Nb": {"Vzz_1e21_V_per_m2": 3.28, "asymmetry": 0.04, "isotope": "93Nb", "quadrupole_coupling_size_MHz": 25.4, "highest_NQR_line_MHz": 4.23}, "In1": {"Vzz_1e21_V_per_m2": -13.6, "asymmetry": 0.09, "Vzz_axis": "along b", "isotope": "115In", "quadrupole_coupling_size_MHz": 253, "highest_NQR_line_MHz": 42.1}, "In2": {"Vzz_1e21_V_per_m2": -13.2, "asymmetry": 0.03, "Vzz_axis": "along b", "isotope": "115In", "quadrupole_coupling_size_MHz": 246, "highest_NQR_line_MHz": 41.0}}}, "ground_state": {"method": "r²SCAN", "program": "dft", "energy_above_hull_meV_per_atom": 7, "magnetic_order": "antiferromagnetic"}, "notes_on_the_results": {"notes": ["By Löwdin's projections, In1's p orbital along the axis of Vzz holds 1.00 electrons, and the two across it 0.74 each on average; In2's p orbital along the axis of Vzz holds 1.02 electrons, and the two across it 0.75 each on average. These counts move charge from anions to cations, so they compare only between sites with like neighbours, and to about 0.03 electron. In our tests such counts followed large changes of a gradient, but not always those of about 10%.", "At Ti1, Ti2, Ti3 and Nb, a coarser mesh of k-points may change the gradient by up to a quarter, or by 0.04 × 10²¹ V/m² where it is small."]}, "run_times": {"this_property": ["r²SCAN single point with electric field gradients, 2 runs (24 atoms, spin-polarised): 89 s (192 k-points) and 2.2 min (432 k-points) on 16 vCPUs (AMD EPYC).", "r²SCAN single point (24 atoms, 200 k-points, spin-polarised): 2.1 min on 16 vCPUs (AMD EPYC).", "Together these used 93 vCPU-minutes."]}}